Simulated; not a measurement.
{"formula": "Ba5Al3F19", "space_group": "I4/m", "property": "band gap", "method": {"name": "HSE06, without phonons or spin–orbit coupling, but for the values that name the coupling", "program": "dft"}, "notes": ["Coordinates of k are in the reciprocal axes of the conventional cell."], "structure": {"cell": {"a": 14.568, "c": 7.481}, "sites": [["Ba", "4d", 0, 0.5, 0.25], ["Ba", "8h", 0.0542, 0.2138, 0], ["Ba", "8h", 0.26, 0.4136, 0], ["Al", "4e", 0, 0, 0.2533], ["Al", "8h", 0.1775, 0.6579, 0], ["F", "2a", 0, 0, 0], ["F", "2b", 0, 0, 0.5], ["F", "8h", 0.0754, 0.3833, 0], ["F", "8h", 0.1232, 0.5471, 0], ["F", "8h", 0.233, 0.2339, 0], ["F", "16i", 0.0497, 0.8884, 0.2413], ["F", "16i", 0.0949, 0.6956, 0.1688], ["F", "16i", 0.114, 0.2432, 0.3338]], "relaxed_in": "r²SCAN", "starting_structure": "a calculated one from the Materials Project"}, "values": {"band_gap_eV": 9.27, "gap_type": "indirect, but nearly direct", "valence_top_at": "zone-boundary point k = (0.5, 0, 0.5)", "conduction_bottom_at": "Γ", "least_direct_gap_eV": 9.3, "least_direct_gap_at": "Γ", "band_gap_with_spin_orbit_eV": 9.27}, "ground_state": {"method": "r²SCAN", "program": "dft", "energy_above_hull_meV_per_atom": 13, "band_gap_eV": 7.94, "magnetic_order": "none"}, "notes_on_the_results": {"notes": ["Spin–orbit coupling doesn't change the gap in r²SCAN on this structure, and so is taken not to change HSE06's."], "on_the_method": {"known_error": "In our tests on 19 halides to which it gave over 6 eV, HSE06 was 2 eV narrower than the measured gap on average."}}, "run_times": {"this_property": ["HSE06 single point with band energies (54 atoms, 3×3×3 k-mesh, bands at 5 k-points): 1.7 min on 32 vCPUs (AMD EPYC).", "r²SCAN+SOC single point with band energies (54 atoms, 3×3×3 k-mesh, with a search for the band edges over many further k-points): 71 s on 16 vCPUs (AMD EPYC).", "Together these used 73 vCPU-minutes.", "Of these, the runs added for a study of the band edges with spin–orbit coupling (methods run: r²SCAN+SOC) used 19 vCPU-minutes.", "A calculation may also rest on runs that weren't added for it."]}}